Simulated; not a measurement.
{"formula": "TiOBr", "space_group": "Pmmn", "property": "the paramagnet's gap, local moments and mass enhancement, from its d electrons' repulsion", "method": {"name": "DFT+DMFT, starting from the crystal as relaxed in r²SCAN+U+rVV10 (U = 1.4 eV on Ti)", "program": "w2dynamics 1.1.5; Quantum ESPRESSO 7.5; TRIQS 4.0.2", "settings": {"double_counting": "following", "kelvin": 600, "anion_u": true}, "run_in": "PBEsol+DMFT at 600 K", "by_quantity": ["band gap: PBEsol+DMFT at 600 K, paramagnetic"], "in_general": "Dynamical mean-field theory solves open d shells' density–density repulsion by quantum Monte Carlo, without magnetic order, spin–orbit coupling or correlations between atoms. It starts from DFT, with a fixed U lowering anions' p levels. U is from linear response (±0.5 eV), and J 70% of the atom's. Gaps are mostly within 1 eV of measurement (Fe₂O₃'s is nearly doubled), γ within about threefold. Some Mott insulators stay metallic. Its bands are r²SCAN's, or PBEsol's if that loop fails, lets a d count run away or loses a high spin. In our tests its gaps on r²SCAN's and PBEsol's bands differed by up to about 0.8 eV, either way. On r²SCAN's its γ was lower in 9 of 10 metals, typically by 15%, and so further below measurement in 8. On r²SCAN's bands over a third of the high-spin oxides of Mn, Fe and Co didn't settle, and so got no values. On PBEsol's, the fluoride MnF₂'s gap is 2 to 4 eV too narrow. Quantum ESPRESSO gives the bands and U. TRIQS gives the orbitals and lattice sums, and w2dynamics the Monte Carlo, which TRIQS repeats. Our own scripts run the loop, fit the self-energy, and derive gaps, masses and γ.", "caveats": ["A broad band may give none, though it holds many states. The gap is found from a self-energy that is continued from imaginary frequencies, so gaps that differ by under about 0.4 eV may differ only by noise.", "Hund's coupling, the double counting and the use of a U on anions were chosen here to suit measured gaps, masses and heat capacities, perhaps including this crystal's."]}, "structure": {"origin_choice": 2, "cell": {"a": 3.522, "b": 3.777, "c": 8.505}, "sites": [["Ti", "2a", 0.25, 0.25, 0.1106], ["O", "2b", 0.25, 0.75, 0.0495], ["Br", "2b", 0.25, 0.75, 0.6706]], "relaxed_in": "r²SCAN+U+rVV10 (U = 1.4 eV on Ti)", "starting_structure": "a measured one from the Crystallography Open Database"}, "values": {"paramagnet's_state_by_DMFT_(insulator_semimetal_bad_metal_damped_metal_or_Fermi_liquid)": "insulator", "paramagnet's_gap_by_DMFT_in_eV": 0.6, "magnetic_ions'_share_of_the_states_at_the_poorer_edge_of_the_gap_by_DMFT_taken_as_0_if_there_is_no_gap_or_a_wide_band_sets_it_in_%": 90, "mass_enhancement_by_DMFT": null, "electronic_heat_capacity_coefficient_γ_by_DMFT_per_formula_unit_in_mJ/(mol_K²)": null, "paramagnet's_largest_lasting_local_moment_along_one_axis_by_DMFT_in_μB": 1.0, "largest_instantaneous_local_moment_along_one_axis_by_DMFT_in_μB": 1.36}, "notes_on_the_results": {"notes": ["DFT+DMFT of the paramagnet at 600 K, by w2dynamics and TRIQS on Quantum ESPRESSO's PBEsol bands without spin. The p levels are lowered by a fixed U, from linear response in other compounds: 3 eV on Br and 8 eV on O. The d shells have U from linear response and J at 70% of the free atom's: 5.0 and 0.57 eV for Ti. r²SCAN's bands were tried first, but the loop didn't settle in two runs.", "The paramagnet is an insulator, with a gap of 0.6 eV, where the bands have none. In their nearest 0.5 eV, the main bodies of states are 90% Ti d on the filled side and 92% Ti d on the empty one.", "Ti's d shell holds 1.92 electrons with its share of the bonds (2.16 in the bands), and that number fluctuates by ±0.79. Electrons in each orbital, lowest level first (x lies along a, and z at right angles to a and b): mixed 1.00; dxy 0.19; dyz 0.17; dxz 0.26; mixed 0.31.", "Ti's moment is 1.36 μB at any instant, as a root mean square along one axis, and 0.98 μB of that lasts rather than being screened. Its d states peak at about −0.7, +1.3 and +2.7 eV from the middle of the gap. Peaks that lie over 1 eV away are rough, and may merge. A broad band may give none, though it holds many states. The gap is found from a self-energy that is continued from imaginary frequencies, so gaps that differ by under about 0.4 eV may differ only by noise."]}, "run_times": {"this_calculation": ["Quantum ESPRESSO, DFPT@PBEsol linear-response Hubbard U with its ground state (6 atoms, 1 perturbed atom, coarse k- and q-meshes): 2.6 min on 16 vCPUs (Intel Xeon)."]}}